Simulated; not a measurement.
{"material": "amorphous Si₀.₆Ta₀.₄O₁.₈₉N₀.₂₁ on GaN", "family": "amorphous insulators on GaN and silicon carbide", "design": {"channel": "GaN", "host": "Si", "guest": "Ta", "share": 0.4, "nitrogen": 0.1}, "what": "one periodic stack of amorphous Si₀.₆Ta₀.₄O₁.₈₉N₀.₂₁ and GaN(0001), with two interfaces", "formula": "Ga120Ta15H18N129O77Si22", "method": "Quenched from the melt with the learned potential PET-MAD, and partly relaxed in r²SCAN with the channel's inner planes held. The barriers use this stack's line-up, HSE06 edges for the channel, and dielectric-dependent PBE0 edges for the vibrating glass. The channel is two mirrored halves, whose backs are capped with hydrogen and face each other across a gap.", "check_against_measurements": {"summary": "Barriers for holes were compared with 18 photoemission values from three groups, mostly of simple oxides on GaN. A change of insulator within one group's values was 0.63 eV off, against 1.03 eV for predicting no change, but among the metal oxides alone it was hardly better than predicting no change. Barriers for electrons failed the same check (1.6 eV off, no better than no change), and oxynitrides, the interface's own dipole and the other properties are unchecked.", "properties": {"barrier for holes": {"bar": "missed, with an error in a change of 0.63 eV, where 0.5 was allowed and predicting no change gives 1.03", "least_change_taken_as_resolved": "0.65 eV"}}, "failed": {"barrier for electrons": "an error in a change of 1.63 eV, against a bar of 0.50 and 1.60 for predicting no change"}}, "known_limit": "Against 12 measured cases on GaN and SiC, ten of this method's conduction edges were within about 0.8 eV, as often high as low. MgO's was about 3 eV too low, and that of an oxide of Al and Ti 1.5 eV too high. So a change in the barrier for electrons between insulators was no better than predicting none.", "caveats": ["By our own rule, a cell is partly crystallised if its cations' strongest Bragg peak is over half a perfect crystal's. Glassy ones have 0.15 to 0.4 of it, and some lie between.", "The hybrid's gaps of these glasses can miss those of real films by about 2 eV either way. Silica's is 9.9 eV against a measured 8.9 (Afanas'ev and Stesmans, 2000), and MgO's barriers on GaN are 2.3 eV for holes and 0.1 for electrons, against a measured 1.2 and 2.8 (Supardan and colleagues, 2019)."], "against_photoemission": "This very pair wasn't compared. In the check's SiO₂ on GaN, the barrier for holes is within 0.1 eV of the median of 2 series of measurements (whose values span 1.2 eV). Nitrogen moves the valence edge, and this design may miss by another amount.", "quench_ps": 13.8, "partly_crystallised": false, "strongest_bragg_peak_of_the_cations": 0.197, "barriers_ev": {"electrons": 2.594, "holes": 0.547}, "r2scan_gap_at_one_k_point_ev": 1.594, "largest_force_left_ev_angstrom": 0.059, "structure_from_learned_potential": {"lattice_angstrom": [[9.567, 5.524, 0.0], [-9.567, 5.524, 0.0], [0.0, 0.0, 47.829]], "sites_fractional": [["Ga", 0.0004, 0.5014, 0.5861], ["Ga", 0.1603, 0.8326, 0.5899], ["Ga", 0.0043, 0.0046, 0.5877], ["Ga", 0.1723, 0.3387, 0.5836], ["Ga", 0.3287, 0.6684, 0.5884], ["Ga", 0.3313, 0.1663, 0.5854], ["Ga", 0.5002, 0.5111, 0.587], ["Ga", 0.6636, 0.8283, 0.5817], ["Ga", 0.4949, 0.0019, 0.587], ["Ga", 0.6695, 0.3378, 0.587], ["Ga", 0.8359, 0.6705, 0.5857], ["Ga", 0.8326, 0.1666, 0.5877], ["N", 0.1642, 0.6706, 0.5737], ["N", 0.3273, 0.9977, 0.5726], ["N", 0.167, 0.1688, 0.5719], ["N", 0.3352, 0.5089, 0.5722], ["N", 0.4988, 0.8345, 0.5744], ["N", 0.5001, 0.3396, 0.5753], ["N", 0.6704, 0.6673, 0.5714], ["N", 0.8328, 0.9985, 0.5742], ["N", 0.6655, 0.1671, 0.5741], ["N", 0.8345, 0.5034, 0.5726], ["N", 0.0014, 0.8387, 0.5734], ["N", 0.0, 0.3324, 0.5735], ["Ga", 0.1663, 0.668, 0.533], ["Ga", 0.3315, 0.9987, 0.5325], ["Ga", 0.1666, 0.1663, 0.5318], ["Ga", 0.3341, 0.502, 0.532], ["Ga", 0.4982, 0.8331, 0.5324], ["Ga", 0.5001, 0.3344, 0.5331], ["Ga", 0.6675, 0.6658, 0.5312], ["Ga", 0.835, 0.0009, 0.5324], ["Ga", 0.6664, 0.1665, 0.5329], ["Ga", 0.8337, 0.5006, 0.5322], ["Ga", 0.0014, 0.8346, 0.5328], ["Ga", 0.9997, 0.3333, 0.5324], ["N", 0.0, 0.5, 0.5189], ["N", 0.1667, 0.8333, 0.5189], ["N", 0.0, 0.0, 0.5189], ["N", 0.1667, 0.3333, 0.5189], ["N", 0.3333, 0.6667, 0.5189], ["N", 0.3333, 0.1667, 0.5189], ["N", 0.5, 0.5, 0.5189], ["N", 0.6667, 0.8333, 0.5189], ["N", 0.5, 0.0, 0.5189], ["N", 0.6667, 0.3333, 0.5189], ["N", 0.8333, 0.6667, 0.5189], ["N", 0.8333, 0.1667, 0.5189], ["Ga", 0.0, 0.5, 0.478], ["Ga", 0.1667, 0.8333, 0.478], ["Ga", 0.0, 0.0, 0.478], ["Ga", 0.1667, 0.3333, 0.478], ["Ga", 0.3333, 0.6667, 0.478], ["Ga", 0.3333, 0.1667, 0.478], ["Ga", 0.5, 0.5, 0.478], ["Ga", 0.6667, 0.8333, 0.478], ["Ga", 0.5, 0.0, 0.478], ["Ga", 0.6667, 0.3333, 0.478], ["Ga", 0.8333, 0.6667, 0.478], ["Ga", 0.8333, 0.1667, 0.478], ["N", 0.1667, 0.6667, 0.4646], ["N", 0.3333, 1.0, 0.4646], ["N", 0.1667, 0.1667, 0.4646], ["N", 0.3333, 0.5, 0.4646], ["N", 0.5, 0.8333, 0.4646], ["N", 0.5, 0.3333, 0.4646], ["N", 0.6667, 0.6667, 0.4646], ["N", 0.8333, 1.0, 0.4646], ["N", 0.6667, 0.1667, 0.4646], ["N", 0.8333, 0.5, 0.4646], ["N", 0.0, 0.8333, 0.4646], ["N", 1.0, 0.3333, 0.4646], ["Ga", 0.1667, 0.6667, 0.4237], ["Ga", 0.3333, 1.0, 0.4237], ["Ga", 0.1667, 0.1667, 0.4237], ["Ga", 0.3333, 0.5, 0.4237], ["Ga", 0.5, 0.8333, 0.4237], ["Ga", 0.5, 0.3333, 0.4237], ["Ga", 0.6667, 0.6667, 0.4237], ["Ga", 0.8333, 1.0, 0.4237], ["Ga", 0.6667, 0.1667, 0.4237], ["Ga", 0.8333, 0.5, 0.4237], ["Ga", 0.0, 0.8333, 0.4237], ["Ga", 1.0, 0.3333, 0.4237], ["N", 0.0, 0.5, 0.4103], ["N", 0.1667, 0.8333, 0.4103], ["N", 0.0, 0.0, 0.4103], ["N", 0.1667, 0.3333, 0.4103], ["N", 0.3333, 0.6667, 0.4103], ["N", 0.3333, 0.1667, 0.4103], ["N", 0.5, 0.5, 0.4103], ["N", 0.6667, 0.8333, 0.4103], ["N", 0.5, 0.0, 0.4103], ["N", 0.6667, 0.3333, 0.4103], ["N", 0.8333, 0.6667, 0.4103], ["N", 0.8333, 0.1667, 0.4103], ["Ga", 0.0, 0.5, 0.3694], ["Ga", 0.1667, 0.8333, 0.3694], ["Ga", 0.0, 0.0, 0.3694], ["Ga", 0.1667, 0.3333, 0.3694], ["Ga", 0.3333, 0.6667, 0.3694], ["Ga", 0.3333, 0.1667, 0.3694], ["Ga", 0.5, 0.5, 0.3694], ["Ga", 0.6667, 0.8333, 0.3694], ["Ga", 0.5, 0.0, 0.3694], ["Ga", 0.6667, 0.3333, 0.3694], ["Ga", 0.8333, 0.6667, 0.3694], ["Ga", 0.8333, 0.1667, 0.3694], ["N", 0.1667, 0.6667, 0.356], ["N", 0.3333, 1.0, 0.356], ["N", 0.1667, 0.1667, 0.356], ["N", 0.3333, 0.5, 0.356], ["N", 0.5, 0.8333, 0.356], ["N", 0.5, 0.3333, 0.356], ["N", 0.6667, 0.6667, 0.356], ["N", 0.8333, 1.0, 0.356], ["N", 0.6667, 0.1667, 0.356], ["N", 0.8333, 0.5, 0.356], ["N", 0.0, 0.8333, 0.356], ["N", 1.0, 0.3333, 0.356], ["H", 0.3333, 1.0, 0.3347], ["H", 0.1667, 0.1667, 0.3347], ["H", 0.3333, 0.5, 0.3347], ["H", 0.5, 0.8333, 0.3347], ["H", 0.6667, 0.6667, 0.3347], ["H", 0.6667, 0.1667, 0.3347], ["H", 0.8333, 0.5, 0.3347], ["H", 0.0, 0.8333, 0.3347], ["H", 1.0, 0.3333, 0.3347], ["Ga", 0.0082, 0.5082, 0.9991], ["Ga", 0.1574, 0.8208, 0.9984], ["Ga", 0.0012, 0.0013, 0.0005], ["Ga", 0.1662, 0.3311, 0.007], ["Ga", 0.3339, 0.6728, 0.0004], ["Ga", 0.3311, 0.1672, 0.9991], ["Ga", 0.5001, 0.4997, 0.0003], ["Ga", 0.6649, 0.8299, 0.0044], ["Ga", 0.5031, 0.9981, 0.9979], ["Ga", 0.675, 0.3355, 0.9981], ["Ga", 0.835, 0.669, 0.0002], ["Ga", 0.8308, 0.167, 0.0027], ["N", 0.1671, 0.6648, 0.0153], ["N", 0.3295, 0.9956, 0.01], ["N", 0.1652, 0.1648, 0.0154], ["N", 0.3324, 0.5013, 0.0127], ["N", 0.5013, 0.8339, 0.0145], ["N", 0.5039, 0.3325, 0.0115], ["N", 0.6658, 0.664, 0.0152], ["N", 0.8332, 0.9994, 0.0142], ["N", 0.6632, 0.1659, 0.0134], ["N", 0.8378, 0.5013, 0.0128], ["N", 0.0004, 0.8373, 0.0139], ["N", 0.9994, 0.3339, 0.0139], ["Ga", 0.166, 0.6664, 0.0549], ["Ga", 0.3323, 0.9984, 0.0527], ["Ga", 0.1664, 0.1647, 0.0557], ["Ga", 0.335, 0.5023, 0.0547], ["Ga", 0.4998, 0.8339, 0.0549], ["Ga", 0.5012, 0.3331, 0.0534], ["Ga", 0.6674, 0.6661, 0.0551], ["Ga", 0.8341, 0.9999, 0.055], ["Ga", 0.6649, 0.1664, 0.0542], ["Ga", 0.834, 0.5001, 0.0537], ["Ga", 0.0003, 0.8336, 0.0542], ["Ga", 0.9989, 0.3342, 0.0552], ["N", 0.0, 0.5, 0.0677], ["N", 0.1667, 0.8333, 0.0677], ["N", 0.0, 0.0, 0.0677], ["N", 0.1667, 0.3333, 0.0677], ["N", 0.3333, 0.6667, 0.0677], ["N", 0.3333, 0.1667, 0.0677], ["N", 0.5, 0.5, 0.0677], ["N", 0.6667, 0.8333, 0.0677], ["N", 0.5, 0.0, 0.0677], ["N", 0.6667, 0.3333, 0.0677], ["N", 0.8333, 0.6667, 0.0677], ["N", 0.8333, 0.1667, 0.0677], ["Ga", 0.0, 0.5, 0.1086], ["Ga", 0.1667, 0.8333, 0.1086], ["Ga", 0.0, 0.0, 0.1086], ["Ga", 0.1667, 0.3333, 0.1086], ["Ga", 0.3333, 0.6667, 0.1086], ["Ga", 0.3333, 0.1667, 0.1086], ["Ga", 0.5, 0.5, 0.1086], ["Ga", 0.6667, 0.8333, 0.1086], ["Ga", 0.5, 0.0, 0.1086], ["Ga", 0.6667, 0.3333, 0.1086], ["Ga", 0.8333, 0.6667, 0.1086], ["Ga", 0.8333, 0.1667, 0.1086], ["N", 0.1667, 0.6667, 0.122], ["N", 0.3333, 1.0, 0.122], ["N", 0.1667, 0.1667, 0.122], ["N", 0.3333, 0.5, 0.122], ["N", 0.5, 0.8333, 0.122], ["N", 0.5, 0.3333, 0.122], ["N", 0.6667, 0.6667, 0.122], ["N", 0.8333, 1.0, 0.122], ["N", 0.6667, 0.1667, 0.122], ["N", 0.8333, 0.5, 0.122], ["N", 0.0, 0.8333, 0.122], ["N", 1.0, 0.3333, 0.122], ["Ga", 0.1667, 0.6667, 0.1629], ["Ga", 0.3333, 1.0, 0.1629], ["Ga", 0.1667, 0.1667, 0.1629], ["Ga", 0.3333, 0.5, 0.1629], ["Ga", 0.5, 0.8333, 0.1629], ["Ga", 0.5, 0.3333, 0.1629], ["Ga", 0.6667, 0.6667, 0.1629], ["Ga", 0.8333, 1.0, 0.1629], ["Ga", 0.6667, 0.1667, 0.1629], ["Ga", 0.8333, 0.5, 0.1629], ["Ga", 0.0, 0.8333, 0.1629], ["Ga", 1.0, 0.3333, 0.1629], ["N", 0.0, 0.5, 0.1763], ["N", 0.1667, 0.8333, 0.1763], ["N", 0.0, 0.0, 0.1763], ["N", 0.1667, 0.3333, 0.1763], ["N", 0.3333, 0.6667, 0.1763], ["N", 0.3333, 0.1667, 0.1763], ["N", 0.5, 0.5, 0.1763], ["N", 0.6667, 0.8333, 0.1763], ["N", 0.5, 0.0, 0.1763], ["N", 0.6667, 0.3333, 0.1763], ["N", 0.8333, 0.6667, 0.1763], ["N", 0.8333, 0.1667, 0.1763], ["Ga", 0.0, 0.5, 0.2172], ["Ga", 0.1667, 0.8333, 0.2172], ["Ga", 0.0, 0.0, 0.2172], ["Ga", 0.1667, 0.3333, 0.2172], ["Ga", 0.3333, 0.6667, 0.2172], ["Ga", 0.3333, 0.1667, 0.2172], ["Ga", 0.5, 0.5, 0.2172], ["Ga", 0.6667, 0.8333, 0.2172], ["Ga", 0.5, 0.0, 0.2172], ["Ga", 0.6667, 0.3333, 0.2172], ["Ga", 0.8333, 0.6667, 0.2172], ["Ga", 0.8333, 0.1667, 0.2172], ["N", 0.1667, 0.6667, 0.2306], ["N", 0.3333, 1.0, 0.2306], ["N", 0.1667, 0.1667, 0.2306], ["N", 0.3333, 0.5, 0.2306], ["N", 0.5, 0.8333, 0.2306], ["N", 0.5, 0.3333, 0.2306], ["N", 0.6667, 0.6667, 0.2306], ["N", 0.8333, 1.0, 0.2306], ["N", 0.6667, 0.1667, 0.2306], ["N", 0.8333, 0.5, 0.2306], ["N", 0.0, 0.8333, 0.2306], ["N", 1.0, 0.3333, 0.2306], ["H", 0.3333, 1.0, 0.2519], ["H", 0.1667, 0.1667, 0.2519], ["H", 0.3333, 0.5, 0.2519], ["H", 0.5, 0.8333, 0.2519], ["H", 0.6667, 0.6667, 0.2519], ["H", 0.6667, 0.1667, 0.2519], ["H", 0.8333, 0.5, 0.2519], ["H", 0.0, 0.8333, 0.2519], ["H", 1.0, 0.3333, 0.2519], ["O", 0.3797, 0.7569, 0.7792], ["O", 0.8611, 0.5454, 0.6638], ["Ta", 0.7429, 0.2337, 0.8212], ["O", 0.9002, 0.5245, 0.7185], ["N", 0.352, 0.8014, 0.6833], ["Ta", 0.4523, 0.0831, 0.8462], ["Si", 0.6218, 0.0864, 0.7326], ["O", 0.0045, 0.8217, 0.9215], ["O", 0.312, 0.1359, 0.6245], ["O", 0.1566, 0.0084, 0.7534], ["Ta", 0.8288, 0.0021, 0.9466], ["N", 0.8317, 0.3012, 0.6674], ["O", 0.1348, 0.1467, 0.7985], ["O", 0.7857, 0.9765, 0.9078], ["Ta", 0.1787, 0.2065, 0.6449], ["Ta", 0.2232, 0.2451, 0.8331], ["Si", 0.3286, 0.0535, 0.7512], ["Si", 0.8441, 0.4222, 0.6417], ["O", 0.0098, 0.4427, 0.9614], ["O", 0.9869, 0.4839, 0.6242], ["O", 0.3888, 0.5663, 0.668], ["O", 0.6834, 0.8277, 0.9627], ["O", 0.3508, 0.5033, 0.7677], ["O", 0.1918, 0.5281, 0.9176], ["O", 0.7999, 0.0379, 0.6765], ["O", 0.5559, 0.7336, 0.8646], ["Si", 0.0615, 0.6309, 0.7082], ["O", 0.4463, 0.4358, 0.7137], ["Ta", 0.1941, 0.9298, 0.903], ["O", 0.3774, 0.2218, 0.7562], ["O", 0.6905, 0.0372, 0.8102], ["O", 0.5573, 0.0433, 0.7016], ["Ta", 0.9749, 0.7577, 0.6544], ["O", 0.7921, 0.432, 0.8156], ["Si", 0.3176, 0.9967, 0.6371], ["N", 0.1517, 0.851, 0.6314], ["O", 0.29, 0.9232, 0.9376], ["O", 0.8194, 0.142, 0.9641], ["O", 0.5313, 0.6188, 0.6191], ["O", 0.0941, 0.1724, 0.8584], ["O", 0.5859, 0.3232, 0.695], ["Si", 0.3902, 0.96, 0.6939], ["O", 0.0427, 0.7864, 0.7822], ["Ta", 0.0292, 0.9649, 0.7821], ["Si", 0.5387, 0.6169, 0.6526], ["Si", 0.9754, 0.8271, 0.8478], ["N", 0.0792, 0.5736, 0.8014], ["O", 0.6516, 0.1873, 0.8568], ["O", 0.1702, 0.7427, 0.8962], ["O", 0.9107, 0.8674, 0.6732], ["Ta", 0.3815, 0.5633, 0.8437], ["O", 0.1273, 0.2879, 0.941], ["O", 0.65, 0.6767, 0.917], ["O", 0.3133, 0.9414, 0.7777], ["Ta", 0.2692, 0.6405, 0.6639], ["O", 0.1442, 0.6759, 0.7384], ["O", 0.1073, 0.5412, 0.6882], ["O", 0.0666, 0.7551, 0.6899], ["O", 0.3965, 0.4141, 0.8547], ["Si", 0.3878, 0.8553, 0.9446], ["O", 0.4133, 0.921, 0.8268], ["N", 0.2153, 0.4254, 0.8232], ["O", 0.0492, 0.709, 0.9688], ["O", 0.7433, 0.8558, 0.7157], ["Si", 0.2651, 0.6725, 0.899], ["O", 0.3398, 0.1585, 0.8365], ["Si", 0.4551, 0.6598, 0.779], ["Ta", 0.1741, 0.7328, 0.7757], ["O", 0.3744, 0.0233, 0.8823], ["O", 0.291, 0.6695, 0.6253], ["N", 0.8013, 0.6706, 0.9617], ["O", 0.2364, 0.3495, 0.6203], ["O", 0.0435, 0.2353, 0.6634], ["O", 0.294, 0.2126, 0.9648], ["O", 0.0408, 0.0488, 0.6254], ["Ta", 0.7716, 0.3633, 0.6992], ["O", 0.8628, 0.9279, 0.7649], ["O", 0.107, 0.9173, 0.8672], ["O", 0.5103, 0.5502, 0.9635], ["O", 0.1873, 0.0964, 0.9161], ["O", 0.4928, 0.651, 0.8114], ["O", 0.894, 0.5464, 0.9271], ["Si", 0.4776, 0.3767, 0.6852], ["O", 0.5256, 0.9758, 0.9605], ["N", 0.6463, 0.9812, 0.754], ["O", 0.9308, 0.2793, 0.8051], ["O", 0.5135, 0.1034, 0.7534], ["Si", 0.7141, 0.8766, 0.7482], ["O", 0.7256, 0.3351, 0.9609], ["Ta", 0.7036, 0.8016, 0.8872], ["O", 0.5748, 0.5001, 0.6636], ["Si", 0.8601, 0.4017, 0.9415], ["O", 0.8547, 0.7018, 0.6235], ["O", 0.9587, 0.6769, 0.8417], ["O", 0.3509, 0.0367, 0.6696], ["Si", 0.0635, 0.4195, 0.8171], ["O", 0.9661, 0.9002, 0.82], ["O", 0.4102, 0.7861, 0.9156], ["Si", 0.7763, 0.8841, 0.6825], ["Ta", 0.5263, 0.994, 0.7896], ["O", 0.5982, 0.7253, 0.7611], ["O", 0.2912, 0.6244, 0.869], ["O", 0.7588, 0.2415, 0.7273], ["Si", 0.8763, 0.1774, 0.6574], ["O", 0.3125, 0.9772, 0.7211], ["O", 0.7012, 0.3571, 0.6244], ["O", 0.3249, 0.2665, 0.6727], ["O", 0.9146, 0.3225, 0.9197], ["Si", 0.1616, 0.1569, 0.9444], ["Si", 0.9467, 0.5451, 0.8262], ["Si", 0.6559, 0.6648, 0.9509], ["O", 0.8347, 0.1464, 0.6252], ["Si", 0.074, 0.3946, 0.9329], ["O", 0.4462, 0.988, 0.6236], ["Si", 0.9446, 0.6955, 0.9432], ["Ta", 0.3239, 0.3512, 0.7442], ["N", 0.563, 0.1704, 0.8054], ["O", 0.1521, 0.2658, 0.7332], ["O", 0.6478, 0.7712, 0.6638], ["O", 0.3119, 0.7229, 0.9658], ["O", 0.9894, 0.4469, 0.8456], ["O", 0.837, 0.793, 0.8668], ["N", 0.0035, 0.0306, 0.9602]]}, "structure_after_r2scan": {"lattice_angstrom": [[9.567, 5.524, 0.0], [-9.567, 5.524, 0.0], [0.0, 0.0, 47.829]], "sites_fractional": [["Ga", 0.0002, 0.5006, 0.5861], ["Ga", 0.1605, 0.8323, 0.5897], ["Ga", 0.0038, 0.0043, 0.5876], ["Ga", 0.1726, 0.3376, 0.5837], ["Ga", 0.328, 0.668, 0.5882], ["Ga", 0.3312, 0.1656, 0.5854], ["Ga", 0.5005, 0.5119, 0.5869], ["Ga", 0.661, 0.8239, 0.5836], ["Ga", 0.4949, 0.0011, 0.587], ["Ga", 0.6693, 0.3372, 0.5869], ["Ga", 0.8366, 0.6696, 0.5856], ["Ga", 0.8319, 0.1648, 0.5877], ["N", 0.1636, 0.6699, 0.5735], ["N", 0.3278, 0.9977, 0.5725], ["N", 0.1672, 0.1683, 0.5717], ["N", 0.3351, 0.5083, 0.5721], ["N", 0.4985, 0.8336, 0.5744], ["N", 0.4998, 0.3395, 0.5753], ["N", 0.6711, 0.6663, 0.5713], ["N", 0.8307, 0.9956, 0.5745], ["N", 0.6654, 0.1665, 0.5739], ["N", 0.8347, 0.5026, 0.5724], ["N", 0.0017, 0.8385, 0.5733], ["N", 0.0002, 0.3317, 0.5736], ["Ga", 0.1662, 0.668, 0.533], ["Ga", 0.3315, 0.9986, 0.5325], ["Ga", 0.1666, 0.1662, 0.5318], ["Ga", 0.334, 0.5019, 0.532], ["Ga", 0.4987, 0.8332, 0.5327], ["Ga", 0.5001, 0.3345, 0.5332], ["Ga", 0.6678, 0.6662, 0.5313], ["Ga", 0.834, 0.9999, 0.5328], ["Ga", 0.6663, 0.1665, 0.533], ["Ga", 0.8337, 0.5006, 0.5323], ["Ga", 0.0015, 0.8345, 0.5329], ["Ga", 0.9998, 0.3333, 0.5326], ["N", 0.0, 0.5, 0.5189], ["N", 0.1667, 0.8333, 0.5189], ["N", 0.0, 0.0, 0.5189], ["N", 0.1667, 0.3333, 0.5189], ["N", 0.3333, 0.6667, 0.5189], ["N", 0.3333, 0.1667, 0.5189], ["N", 0.5, 0.5, 0.5189], ["N", 0.6667, 0.8333, 0.5189], ["N", 0.5, 0.0, 0.5189], ["N", 0.6667, 0.3333, 0.5189], ["N", 0.8333, 0.6667, 0.5189], ["N", 0.8333, 0.1667, 0.5189], ["Ga", 0.0, 0.5, 0.478], ["Ga", 0.1667, 0.8333, 0.478], ["Ga", 0.0, 0.0, 0.478], ["Ga", 0.1667, 0.3333, 0.478], ["Ga", 0.3333, 0.6667, 0.478], ["Ga", 0.3333, 0.1667, 0.478], ["Ga", 0.5, 0.5, 0.478], ["Ga", 0.6667, 0.8333, 0.478], ["Ga", 0.5, 0.0, 0.478], ["Ga", 0.6667, 0.3333, 0.478], ["Ga", 0.8333, 0.6667, 0.478], ["Ga", 0.8333, 0.1667, 0.478], ["N", 0.1667, 0.6667, 0.4646], ["N", 0.3333, 1.0, 0.4646], ["N", 0.1667, 0.1667, 0.4646], ["N", 0.3333, 0.5, 0.4646], ["N", 0.5, 0.8333, 0.4646], ["N", 0.5, 0.3333, 0.4646], ["N", 0.6667, 0.6667, 0.4646], ["N", 0.8333, 1.0, 0.4646], ["N", 0.6667, 0.1667, 0.4646], ["N", 0.8333, 0.5, 0.4646], ["N", 0.0, 0.8333, 0.4646], ["N", 1.0, 0.3333, 0.4646], ["Ga", 0.1667, 0.6667, 0.4237], ["Ga", 0.3333, 1.0, 0.4237], ["Ga", 0.1667, 0.1667, 0.4237], ["Ga", 0.3333, 0.5, 0.4237], ["Ga", 0.5, 0.8333, 0.4237], ["Ga", 0.5, 0.3333, 0.4237], ["Ga", 0.6667, 0.6667, 0.4237], ["Ga", 0.8333, 1.0, 0.4237], ["Ga", 0.6667, 0.1667, 0.4237], ["Ga", 0.8333, 0.5, 0.4237], ["Ga", 0.0, 0.8333, 0.4237], ["Ga", 1.0, 0.3333, 0.4237], ["N", 0.0, 0.5, 0.4103], ["N", 0.1667, 0.8333, 0.4103], ["N", 0.0, 0.0, 0.4103], ["N", 0.1667, 0.3333, 0.4103], ["N", 0.3333, 0.6667, 0.4103], ["N", 0.3333, 0.1667, 0.4103], ["N", 0.5, 0.5, 0.4103], ["N", 0.6667, 0.8333, 0.4103], ["N", 0.5, 0.0, 0.4103], ["N", 0.6667, 0.3333, 0.4103], ["N", 0.8333, 0.6667, 0.4103], ["N", 0.8333, 0.1667, 0.4103], ["Ga", 0.0, 0.5, 0.3694], ["Ga", 0.1667, 0.8333, 0.3694], ["Ga", 0.0, 0.0, 0.3694], ["Ga", 0.1667, 0.3333, 0.3694], ["Ga", 0.3333, 0.6667, 0.3694], ["Ga", 0.3333, 0.1667, 0.3694], ["Ga", 0.5, 0.5, 0.3694], ["Ga", 0.6667, 0.8333, 0.3694], ["Ga", 0.5, 0.0, 0.3694], ["Ga", 0.6667, 0.3333, 0.3694], ["Ga", 0.8333, 0.6667, 0.3694], ["Ga", 0.8333, 0.1667, 0.3694], ["N", 0.1667, 0.6667, 0.356], ["N", 0.3333, 1.0, 0.356], ["N", 0.1667, 0.1667, 0.356], ["N", 0.3333, 0.5, 0.356], ["N", 0.5, 0.8333, 0.356], ["N", 0.5, 0.3333, 0.356], ["N", 0.6667, 0.6667, 0.356], ["N", 0.8333, 1.0, 0.356], ["N", 0.6667, 0.1667, 0.356], ["N", 0.8333, 0.5, 0.356], ["N", 0.0, 0.8333, 0.356], ["N", 1.0, 0.3333, 0.356], ["H", 0.3333, 1.0, 0.3347], ["H", 0.1667, 0.1667, 0.3347], ["H", 0.3333, 0.5, 0.3347], ["H", 0.5, 0.8333, 0.3347], ["H", 0.6667, 0.6667, 0.3347], ["H", 0.6667, 0.1667, 0.3347], ["H", 0.8333, 0.5, 0.3347], ["H", 0.0, 0.8333, 0.3347], ["H", 1.0, 0.3333, 0.3347], ["Ga", 0.0101, 0.5111, 0.9978], ["Ga", 0.1576, 0.8197, 0.9981], ["Ga", 0.0021, 0.0009, 0.9999], ["Ga", 0.1668, 0.3305, 0.0061], ["Ga", 0.3351, 0.6716, 0.0006], ["Ga", 0.3315, 0.1672, 0.9988], ["Ga", 0.5009, 0.4991, 0.9999], ["Ga", 0.6655, 0.8292, 0.0038], ["Ga", 0.5038, 0.9967, 0.9974], ["Ga", 0.6762, 0.3346, 0.9977], ["Ga", 0.8346, 0.6674, 0.9998], ["Ga", 0.8319, 0.1667, 0.0022], ["N", 0.1688, 0.6649, 0.0152], ["N", 0.3305, 0.9953, 0.0097], ["N", 0.1657, 0.1643, 0.0153], ["N", 0.3336, 0.5003, 0.0128], ["N", 0.5026, 0.8335, 0.0145], ["N", 0.5049, 0.3321, 0.0113], ["N", 0.6664, 0.6638, 0.015], ["N", 0.834, 0.9989, 0.0139], ["N", 0.6639, 0.1648, 0.0131], ["N", 0.8389, 0.5007, 0.0126], ["N", 0.0008, 0.8361, 0.0135], ["N", 0.0005, 0.3344, 0.0134], ["Ga", 0.166, 0.6662, 0.0548], ["Ga", 0.3324, 0.9983, 0.0525], ["Ga", 0.1662, 0.1648, 0.0555], ["Ga", 0.3349, 0.5019, 0.0546], ["Ga", 0.5, 0.8339, 0.0547], ["Ga", 0.5015, 0.3331, 0.0532], ["Ga", 0.6673, 0.6662, 0.055], ["Ga", 0.8341, 0.9998, 0.0547], ["Ga", 0.6649, 0.1662, 0.0539], ["Ga", 0.8343, 0.5001, 0.0535], ["Ga", 0.0002, 0.8335, 0.054], ["Ga", 0.9991, 0.3344, 0.0547], ["N", 0.0, 0.5, 0.0677], ["N", 0.1667, 0.8333, 0.0677], ["N", 0.0, 0.0, 0.0677], ["N", 0.1667, 0.3333, 0.0677], ["N", 0.3333, 0.6667, 0.0677], ["N", 0.3333, 0.1667, 0.0677], ["N", 0.5, 0.5, 0.0677], ["N", 0.6667, 0.8333, 0.0677], ["N", 0.5, 0.0, 0.0677], ["N", 0.6667, 0.3333, 0.0677], ["N", 0.8333, 0.6667, 0.0677], ["N", 0.8333, 0.1667, 0.0677], ["Ga", 0.0, 0.5, 0.1086], ["Ga", 0.1667, 0.8333, 0.1086], ["Ga", 0.0, 0.0, 0.1086], ["Ga", 0.1667, 0.3333, 0.1086], ["Ga", 0.3333, 0.6667, 0.1086], ["Ga", 0.3333, 0.1667, 0.1086], ["Ga", 0.5, 0.5, 0.1086], ["Ga", 0.6667, 0.8333, 0.1086], ["Ga", 0.5, 0.0, 0.1086], ["Ga", 0.6667, 0.3333, 0.1086], ["Ga", 0.8333, 0.6667, 0.1086], ["Ga", 0.8333, 0.1667, 0.1086], ["N", 0.1667, 0.6667, 0.122], ["N", 0.3333, 1.0, 0.122], ["N", 0.1667, 0.1667, 0.122], ["N", 0.3333, 0.5, 0.122], ["N", 0.5, 0.8333, 0.122], ["N", 0.5, 0.3333, 0.122], ["N", 0.6667, 0.6667, 0.122], ["N", 0.8333, 1.0, 0.122], ["N", 0.6667, 0.1667, 0.122], ["N", 0.8333, 0.5, 0.122], ["N", 0.0, 0.8333, 0.122], ["N", 1.0, 0.3333, 0.122], ["Ga", 0.1667, 0.6667, 0.1629], ["Ga", 0.3333, 1.0, 0.1629], ["Ga", 0.1667, 0.1667, 0.1629], ["Ga", 0.3333, 0.5, 0.1629], ["Ga", 0.5, 0.8333, 0.1629], ["Ga", 0.5, 0.3333, 0.1629], ["Ga", 0.6667, 0.6667, 0.1629], ["Ga", 0.8333, 1.0, 0.1629], ["Ga", 0.6667, 0.1667, 0.1629], ["Ga", 0.8333, 0.5, 0.1629], ["Ga", 0.0, 0.8333, 0.1629], ["Ga", 1.0, 0.3333, 0.1629], ["N", 0.0, 0.5, 0.1763], ["N", 0.1667, 0.8333, 0.1763], ["N", 0.0, 0.0, 0.1763], ["N", 0.1667, 0.3333, 0.1763], ["N", 0.3333, 0.6667, 0.1763], ["N", 0.3333, 0.1667, 0.1763], ["N", 0.5, 0.5, 0.1763], ["N", 0.6667, 0.8333, 0.1763], ["N", 0.5, 0.0, 0.1763], ["N", 0.6667, 0.3333, 0.1763], ["N", 0.8333, 0.6667, 0.1763], ["N", 0.8333, 0.1667, 0.1763], ["Ga", 0.0, 0.5, 0.2172], ["Ga", 0.1667, 0.8333, 0.2172], ["Ga", 0.0, 0.0, 0.2172], ["Ga", 0.1667, 0.3333, 0.2172], ["Ga", 0.3333, 0.6667, 0.2172], ["Ga", 0.3333, 0.1667, 0.2172], ["Ga", 0.5, 0.5, 0.2172], ["Ga", 0.6667, 0.8333, 0.2172], ["Ga", 0.5, 0.0, 0.2172], ["Ga", 0.6667, 0.3333, 0.2172], ["Ga", 0.8333, 0.6667, 0.2172], ["Ga", 0.8333, 0.1667, 0.2172], ["N", 0.1667, 0.6667, 0.2306], ["N", 0.3333, 1.0, 0.2306], ["N", 0.1667, 0.1667, 0.2306], ["N", 0.3333, 0.5, 0.2306], ["N", 0.5, 0.8333, 0.2306], ["N", 0.5, 0.3333, 0.2306], ["N", 0.6667, 0.6667, 0.2306], ["N", 0.8333, 1.0, 0.2306], ["N", 0.6667, 0.1667, 0.2306], ["N", 0.8333, 0.5, 0.2306], ["N", 0.0, 0.8333, 0.2306], ["N", 1.0, 0.3333, 0.2306], ["H", 0.3333, 1.0, 0.2519], ["H", 0.1667, 0.1667, 0.2519], ["H", 0.3333, 0.5, 0.2519], ["H", 0.5, 0.8333, 0.2519], ["H", 0.6667, 0.6667, 0.2519], ["H", 0.6667, 0.1667, 0.2519], ["H", 0.8333, 0.5, 0.2519], ["H", 0.0, 0.8333, 0.2519], ["H", 1.0, 0.3333, 0.2519], ["O", 0.388, 0.7621, 0.7787], ["O", 0.858, 0.5435, 0.6641], ["Ta", 0.7492, 0.2331, 0.8207], ["O", 0.9012, 0.5292, 0.719], ["N", 0.3474, 0.7999, 0.682], ["Ta", 0.4604, 0.0814, 0.8455], ["Si", 0.6233, 0.0862, 0.7318], ["O", 0.0121, 0.8174, 0.9216], ["O", 0.3124, 0.1345, 0.6242], ["O", 0.1568, 0.0081, 0.7537], ["Ta", 0.8286, 0.9998, 0.9461], ["N", 0.8325, 0.3018, 0.6671], ["O", 0.1392, 0.1443, 0.7989], ["O", 0.7877, 0.9739, 0.9075], ["Ta", 0.1804, 0.207, 0.645], ["Ta", 0.2286, 0.2413, 0.8335], ["Si", 0.3288, 0.0528, 0.7509], ["Si", 0.842, 0.4214, 0.6419], ["O", 0.0102, 0.4367, 0.9605], ["O", 0.9853, 0.4872, 0.6242], ["O", 0.3909, 0.5706, 0.6671], ["O", 0.6865, 0.8248, 0.9625], ["O", 0.3487, 0.5074, 0.7656], ["O", 0.1905, 0.5221, 0.9166], ["O", 0.8049, 0.04, 0.6762], ["O", 0.5644, 0.7375, 0.8632], ["Si", 0.0635, 0.631, 0.7089], ["O", 0.4571, 0.4446, 0.7128], ["Ta", 0.2028, 0.9265, 0.9023], ["O", 0.3795, 0.2222, 0.754], ["O", 0.6964, 0.0367, 0.8086], ["O", 0.5553, 0.0406, 0.7011], ["Ta", 0.976, 0.7567, 0.6544], ["O", 0.7995, 0.4316, 0.8157], ["Si", 0.3174, 0.9954, 0.6372], ["N", 0.1518, 0.8501, 0.631], ["O", 0.2918, 0.9145, 0.938], ["O", 0.8172, 0.1383, 0.9638], ["O", 0.5368, 0.6324, 0.618], ["O", 0.1001, 0.1687, 0.8587], ["O", 0.5907, 0.3274, 0.6932], ["Si", 0.3881, 0.9578, 0.6938], ["O", 0.0471, 0.7858, 0.7821], ["Ta", 0.0299, 0.9622, 0.7826], ["Si", 0.5407, 0.6234, 0.6519], ["Si", 0.9788, 0.8226, 0.8482], ["N", 0.0875, 0.5741, 0.8018], ["O", 0.6588, 0.1807, 0.8563], ["O", 0.1767, 0.7393, 0.895], ["O", 0.9143, 0.8694, 0.6726], ["Ta", 0.3895, 0.5598, 0.8427], ["O", 0.1247, 0.2801, 0.939], ["O", 0.6511, 0.6723, 0.9165], ["O", 0.3159, 0.9436, 0.7778], ["Ta", 0.2647, 0.6369, 0.6636], ["O", 0.1493, 0.6774, 0.7387], ["O", 0.1074, 0.538, 0.6894], ["O", 0.0674, 0.7527, 0.6895], ["O", 0.4078, 0.4125, 0.8534], ["Si", 0.3889, 0.8461, 0.9446], ["O", 0.4202, 0.9204, 0.826], ["N", 0.2221, 0.422, 0.8228], ["O", 0.0495, 0.6992, 0.9691], ["O", 0.7495, 0.8563, 0.7154], ["Si", 0.2694, 0.667, 0.8982], ["O", 0.3456, 0.1546, 0.8363], ["Si", 0.4581, 0.6599, 0.7779], ["Ta", 0.1796, 0.7343, 0.776], ["O", 0.3803, 0.0188, 0.8822], ["O", 0.2854, 0.6631, 0.6249], ["N", 0.8042, 0.6683, 0.9612], ["O", 0.2416, 0.3487, 0.62], ["O", 0.0462, 0.2415, 0.6621], ["O", 0.2927, 0.2121, 0.9647], ["O", 0.0428, 0.0517, 0.625], ["Ta", 0.7756, 0.3687, 0.699], ["O", 0.8646, 0.9266, 0.7649], ["O", 0.1111, 0.9152, 0.8674], ["O", 0.5138, 0.5471, 0.9631], ["O", 0.1944, 0.0926, 0.9159], ["O", 0.4962, 0.6465, 0.81], ["O", 0.8955, 0.542, 0.9267], ["Si", 0.483, 0.3826, 0.6841], ["O", 0.5272, 0.9672, 0.9605], ["N", 0.65, 0.9817, 0.7528], ["O", 0.9374, 0.2792, 0.8046], ["O", 0.5149, 0.1019, 0.7529], ["Si", 0.7181, 0.8769, 0.7478], ["O", 0.7265, 0.3328, 0.9606], ["Ta", 0.7071, 0.7993, 0.8867], ["O", 0.5747, 0.5029, 0.6614], ["Si", 0.8603, 0.3968, 0.941], ["O", 0.8562, 0.6998, 0.6234], ["O", 0.9662, 0.6742, 0.8422], ["O", 0.3491, 0.0358, 0.6697], ["Si", 0.0709, 0.4184, 0.8169], ["O", 0.9677, 0.8954, 0.8205], ["O", 0.4131, 0.7788, 0.9155], ["Si", 0.7808, 0.8864, 0.6824], ["Ta", 0.5324, 0.9938, 0.7886], ["O", 0.6009, 0.7248, 0.7599], ["O", 0.2996, 0.6197, 0.8687], ["O", 0.7595, 0.2418, 0.7263], ["Si", 0.8774, 0.1794, 0.6571], ["O", 0.3102, 0.9727, 0.7211], ["O", 0.7003, 0.3565, 0.6241], ["O", 0.3304, 0.2706, 0.6721], ["O", 0.9122, 0.3166, 0.9188], ["Si", 0.1626, 0.1519, 0.9435], ["Si", 0.9547, 0.5433, 0.8265], ["Si", 0.6585, 0.662, 0.9502], ["O", 0.833, 0.1462, 0.625], ["Si", 0.0725, 0.3884, 0.9316], ["O", 0.4458, 0.987, 0.6234], ["Si", 0.9476, 0.6906, 0.943], ["Ta", 0.3294, 0.3557, 0.7424], ["N", 0.569, 0.1717, 0.8051], ["O", 0.1637, 0.2719, 0.7284], ["O", 0.6517, 0.7757, 0.6635], ["O", 0.3147, 0.7114, 0.9652], ["O", 0.997, 0.4442, 0.8457], ["O", 0.8404, 0.7857, 0.8674], ["N", 0.0038, 0.0278, 0.9596]]}, "definitions": "The barrier for holes is the channel's valence edge less the insulator's, and that for electrons is the insulator's conduction edge less the channel's. By our own rule, the glass's valence edge passes over one filled level for every 20 anions, which in oxides usually puts it 0.2 to 0.7 eV under the highest, and with nitrogen can put it further. Its conduction edge passes over up to as many empty levels that are spread over fewer than ten atoms.", "run_times": ["r²SCAN and HSE06 on the channel's crystal (4 atoms): 11 s on 16 vCPUs (Intel Xeon).", "melt, quench and vibrations of the glass with PET-MAD, 6 runs (108 atoms): 1,920 to 2,164 s each on 4 vCPUs (AMD EPYC).", "r²SCAN relaxation of the glass in the DFT code, 6 runs (108 atoms): 183 to 544 s each on 16 vCPUs (AMD EPYC, Intel Xeon).", "levels of the glass in the DFT code, once with HSE06 and twice with dielectric-dependent PBE0, 6 runs (108 atoms): 189 to 518 s each on 16 vCPUs (AMD EPYC, Intel Xeon).", "melt and quench of the insulator on the channel with PET-MAD, 10 runs (291 atoms): 767 to 2,018 s each on 16 vCPUs (AMD EPYC, Intel Xeon).", "r²SCAN relaxation of the stack in the DFT code, 10 runs (381 atoms): 426 to 1,284 s each on 16 vCPUs (AMD EPYC, Intel Xeon)."]}